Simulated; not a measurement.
{"formula": "Sc3Te3Se", "space_group": "I4_132", "property": "Bader charges", "method": {"name": "r²SCAN+rVV10, with Bader's analysis of the density", "program": "our DFT code", "known_error": "In our tests on over 100 crystals, our DFT code's and VASP's mean charges of an element differed by 0.01 e in the median, and by about 0.3 e at most, in perchlorates, where our DFT code's match a calculation with all the electrons."}, "notes": ["A Bader charge is not an oxidation state: in a salt it's usually smaller, and in an alloy it also counts how the atoms share the space.", "Our own script averages the atoms' charges, and gives any maximum of the density on a bond between two like atoms of a non-metal or metalloid to those atoms.", "Electrons between the atoms, as in an electride, count as an atom's unless the density has a maximum there.", "The values leave out spin–orbit coupling."], "values": {"mean_charges_e": {"Sc": 1.65, "Te": -1.15, "Se": -1.5}, "mean_basin_volumes_Å3": {"Sc": 11.7, "Te": 39.3, "Se": 31.0}}, "structure": {"cell": {"a": 11.378}, "sites": [["Sc", "24g", 0.125, 0.1214, 0.3714], ["Te", "24h", 0.125, 0.3781, 0.8719], ["Se", "8a", 0.125, 0.125, 0.125]], "relaxed_in": "r²SCAN+rVV10", "starting_structure": "a calculated one from the Alexandria database"}, "ground_state": {"method": "r²SCAN+rVV10", "program": "our DFT code", "energy_above_hull_meV_per_atom": 37, "magnetic_order": "none"}, "run_times": {"this_property": ["Our DFT code, r²SCAN+rVV10 single point with Bader charges (28 atoms, 5×5×5 k-mesh): 38 s on 16 vCPUs (AMD EPYC)."]}}